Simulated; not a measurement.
{"material": "amorphous Si₄₂Y₄₀La₁₈ oxynitride with 22% N", "family": "silicate, aluminate and oxynitride glasses", "design": {"Al": 0, "Mg": 0, "Sr": 0, "La": 18, "Y": 40, "Sc": 0, "Ta": 0, "Ti": 0, "nitrogen": 22}, "nominal_atomic_percent": {"Si": 16.53, "Y": 15.74, "La": 7.08, "O": 47.3, "N": 13.34}, "method": "A learned potential (a NEP fitted to r²SCAN) cooled 16 melts of about 400 atoms from 3766 K at 7 K/ps in LAMMPS. Anions were kept from pairing in the melts, and any percentage of N in the name is of the anions. The densities and neighbours are the potential's, at 300 K, over the 16 that stayed amorphous. The mean coordination counts the anions around a cation, which lie within 3.2 Å of La, 2.1 Å of Si and 3 Å of Y, or 0.1 Å more for nitrogen. The neighbours are counted in the same way. The rest are means over small cells, which the potential quenched faster. r²SCAN in the DFT code relaxed the atoms without spin, in a cell whose volume the potential had set, and HSE06 was run on the result. A gap lies between a cell's highest filled and lowest empty levels at Γ, so tail and defect states count. The formation energy is from the elements' crystals and O₂ and N₂ molecules, with no correction. The quench is many orders of magnitude faster than any real melt's, and the glass has no hydrogen or pores, so a deposited film may be denser or lighter. This composition may crystallise, unmix or lose nitrogen when it is really melted.", "check_against_measurements": {"summary": "This method's density was compared with 56 measurements on bulk silicate, aluminate and oxynitride glasses, of which 23 were new after the potential's last refit. It was 4% low on average and 11% low at worst, in the only glass with Ta, and a change between two glasses was off by 3.7% (root mean square). Only one glass had Ti, and every one with nitrogen also had Mg, Sr, Sc, Y or La. The number density is the same quantity over the known mean mass, so it has the same errors. No deposited film was compared, and nor was any gap, formation energy or coordination number.", "properties": {"density": {"bar": "met", "least_change_taken_as_resolved": "8%"}, "number density": {"bar": "met", "least_change_taken_as_resolved": "8%"}}}, "density_g_per_cm3": {"mean": 4.555, "standard_error": 0.007}, "atoms_per_nm3": {"mean": 72.32, "standard_error": 0.109}, "mean_coordination": {"mean": 5.614, "standard_error": 0.01}, "formation_energy_ev_per_atom": {"mean": -2.976, "standard_error": 0.01}, "r2scan_gap_ev": {"mean": 3.467, "standard_error": 0.094}, "hse06_gap_ev": {"mean": 4.357, "standard_error": 0.101}, "each_glass_density_g_per_cm3": [4.516, 4.587, 4.553, 4.567, 4.547, 4.605, 4.534, 4.561, 4.566, 4.524, 4.583, 4.537, 4.589, 4.538, 4.572, 4.494], "neighbours": {"La": {"O": {"number": 5.943, "distance_angstrom": 2.578}, "N": {"number": 1.349, "distance_angstrom": 2.702}}, "Si": {"O": {"number": 2.485, "distance_angstrom": 1.654}, "N": {"number": 1.517, "distance_angstrom": 1.717}}, "Y": {"O": {"number": 5.37, "distance_angstrom": 2.363}, "N": {"number": 1.181, "distance_angstrom": 2.499}}}, "small_cells": {"asked": 6, "relaxed": 6, "with_hse06": 6, "whose_relaxation_ended_early": 0, "with_crystalline_order": 0}, "run_times": ["a learned potential's quench at 7 K/ps in LAMMPS, 4 melts to a run, 4 runs (399 to 401 atoms): 3,152 to 3,879 s each on 4 vCPUs (AMD EPYC).", "a learned potential's quench of 6 small cells in LAMMPS (81 atoms): 226 s on 4 vCPUs (AMD EPYC).", "r²SCAN relaxation, 6 runs (79 to 84 atoms): 33 to 78 s each on 16 vCPUs (AMD EPYC, Intel Xeon).", "r²SCAN single point, 6 runs (79 to 84 atoms): 5 to 15 s each on 16 vCPUs (AMD EPYC, Intel Xeon).", "HSE06 single point, 6 runs (79 to 84 atoms): 13 to 27 s each on 16 vCPUs (AMD EPYC, Intel Xeon)."]}